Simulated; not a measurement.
{"formula": "Ca3MnSc3Se8", "space_group": "R-3m", "property": "orbital make-up of the electronic states", "method": {"name": "r²SCAN, with Löwdin's projections of the states", "program": "our DFT code", "known_error": "In our tests on 61 crystals, our DFT code and VASP agreed within 0.05 eV on a centre and 1 point on a share nine times in ten, but another choice of orbitals often changes a share by 10 to 60% of itself, and typically moves a centre by 0.1 eV, or by 0.3 for an early metal's d and 0.7 for a metal's p."}, "notes": ["Our DFT code projects the states on free atoms' orbitals, made orthogonal by Löwdin's method, and our own script averages over energy, so counts and shares are approximate.", "A shell's centre is the mean energy of the middle 80% of its filled states, over all its element's atoms, and its marks are the means around their 10% and 90% points. Its count includes its share of the bonds, so a formally empty shell has one too.", "Energies are from the Fermi level, and states are counted down to −12 eV, or −17 for Sc 3d and Se 4p. A shell may have gaps between its marks, so its centre is a mean and needn't be a level. Weight in a distant band can pull a mark far out, and the centre too.", "Densities of states are of both spins, and are converged to about 5%, except beside narrow peaks and in dips. Those at the Fermi level are averaged over about 0.1 eV, so beside a steep edge they take in its tail.", "The rest of the states lies in shells that aren't named, such as most elements' outer s, or in no orbital, as between the atoms. Most metals' empty p shells aren't projected on, so their neighbours' counts and shares take in part of that weight.", "The empty d shell of Ca is projected on for the shares, and not for the counts.", "The d shells of Ca and Sc are wide enough to take in part of the neighbours' states, so their weight in the filled states and at the Fermi level can be too high.", "These states are calculated without spin–orbit coupling, which would split Se 4p.", "The remaining notes are on the crystal's structure and ground state.", "Without a U, r²SCAN can turn an insulating sulfide or selenide with moments into a metal, as r²SCAN did GaV₄S₈ in our tests, though most such metals had no gap in HSE06 either.", "r²SCAN can give a metal moments that are too large, or that the real one lacks, and can choose the wrong order."], "caution": "The crystal's structure or ground state is in some doubt; see the notes after the results.", "structure": {"cell": {"a": 7.885, "c": 20.011}, "sites": [["Ca", "9d", 0.5, 0, 0.5], ["Mn", "3a", 0, 0, 0], ["Sc", "9e", 0.5, 0, 0], ["Se", "6c", 0, 0, 0.2563], ["Se", "18h", 0.1651, 0.8349, 0.5908]], "relaxed_in": "r²SCAN", "starting_structure": "a calculated one from the Alexandria database"}, "values": {"filled_shells": {"Mn 3d": {"electrons_per_atom": 5.3, "centre_eV": -3.78, "lower_mark_eV": -4.8, "upper_mark_eV": -2.0}, "Sc 3d": {"electrons_per_atom": 1.7, "centre_eV": null, "lower_mark_eV": null, "upper_mark_eV": -0.5}, "Se 4p": {"electrons_per_atom": 5.1, "centre_eV": -3.97, "lower_mark_eV": -5.4, "upper_mark_eV": -2.4}}, "states_at_the_fermi_level_per_eV_per_atom": 0.24, "mean_states_per_eV_per_atom_in_ranges_from_the_fermi_level": {"−1.5 to 0 eV": 0.12, "−0.3 to 0 eV": 0.2, "0 to 0.3 eV": 0.33, "0 to 1.5 eV": 0.7}, "shares_at_the_fermi_level_percent": {"Sc 3d": 70, "Ca 3d": 18, "Se 4p": 5, "Mn 3d": 1, "the rest": 5}, "states_at_the_fermi_level_per_eV_per_atom_of_its_element": {"Ca 3d": 0.22, "Mn 3d": 0.044, "Sc 3d": 0.84, "Se 4p": 0.025}}, "ground_state": {"method": "r²SCAN", "program": "our DFT code", "energy_above_hull_meV_per_atom": 60, "magnetic_order": "antiferromagnetic", "kind_of_order_is_decided_in_this_method": false}, "notes_on_the_results": {"notes": ["Part of Sc 3d lies far down, among the s bands, which pull its lower mark down to −9.3 eV, and can pull its centre too, which comes out at −3.80 eV, so neither is given as a value.", "Within 1.5 eV of the Fermi level the density of states, per eV and atom and averaged over about 0.1 eV, is highest (1.38) at +1.45 eV. Unaveraged, it is under 0.002, as in a gap or a very light band, from about −0.88 to −0.43 eV.", "The remaining notes are on the crystal's structure and ground state.", "The magnetic order is undecided, since the lowest states are too close to rank with confidence.", "The ground state's Fermi level lies about 0.5 eV above a gap of about 0.5 eV, with 2 electrons between them for every 30 atoms."]}, "run_times": {"this_property": ["Our DFT code, r²SCAN single point with density of states, 2 runs (30 atoms, 6×6×6 k-mesh, 10×10×10 k-mesh for the density of states, spin-polarised): 4.2 to 6.1 min each on 16 vCPUs (Intel Xeon).", "Of these, the runs added for the analysis of the shells (methods run: r²SCAN) used 98 vCPU-minutes.", "Of these, the runs added for the analysis of the Fermi level (methods run: r²SCAN) used 67 vCPU-minutes.", "A calculation may also rest on runs that weren't added for it."]}}